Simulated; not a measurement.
{"formula": "In2Se3", "space_group": "Cc", "property": "spontaneous polarisation and its reversal", "method": {"name": "r²SCAN+rVV10, by the Berry phase along a path from a relaxed non-polar structure, at 0 K", "program": "The DFT code, with our own scripts for that structure, the path, the branch and the barrier", "known_error": "The error of these figures isn't known, since our tests against measurement counted no such run."}, "notes": ["Of six far references that were found, DFT was given only the two that a learned potential, PET-OMat, chose after relaxing each itself. No value here is the potential's.", "References were sought only in the crystal's primitive cell. An antipolar order that needs a larger cell wasn't tried, and could lie far lower, even below the crystal.", "The search can miss a real ferroelectric, as in our tests it did NaNO₂, which reverses by turning its groups."], "caution": "Some of these results are doubtful; see the notes after them.", "values": {"spontaneous_polarisation_μC_per_cm2": null, "switching_barrier_upper_bound_meV_per_atom": null, "polar_well_depth_upper_bound_meV_per_atom": null, "ideal_switching_field_upper_bound_MV_per_cm": null}, "structure": {"cell": {"a": 7.093, "b": 12.275, "c": 7.077, "beta": 109.23}, "sites": [["In", "4a", 0, 0.0847, 0], ["In", "4a", 0.0281, 0.2558, 0.5036], ["Se", "4a", 0.1249, 0.4243, 0.3517], ["Se", "4a", 0.138, 0.2669, 0.8956], ["Se", "4a", 0.1781, 0.0801, 0.3912]], "relaxed_in": "r²SCAN+rVV10", "starting_structure": "a calculated one from the Alexandria database"}, "ground_state": {"method": "r²SCAN+rVV10", "program": "dft", "energy_above_hull_meV_per_atom": 9, "magnetic_order": "none"}, "notes_on_the_results": {"notes": ["This run failed a check, so its figures are only in these notes, as calculated, and aren't given as values. The route that was found is so long and so high that it says little of the crystal's own polarisation.", "The polarisation came out as 63.5 μC/cm², along [0.97 0 1]. The polarisation is the change from the reference, a non-polar structure halfway to the reversed crystal, on the one branch that the Berry phase follows over 10 points of a path from there to the crystal, which are interpolated and not relaxed. It is the charge that this route carries, and one that moves other atoms, or turns whole molecules, can give another size or the opposite sign.", "Relaxed with its symmetry held, the reference has space group C2/c, and came out 179 meV per atom above the crystal.", "With its own axes and origin, it has a = 7.935 Å, b = 13.514 Å, c = 6.97 Å and beta = 123.58°, with In at 8f (0.2066, 0.1828, 0.2391), Se at 4e (0, 0.0406, 0.25), Se at 4e (0, 0.3355, 0.25) and Se at 4e (0, 0.7766, 0.25).", "From the reference to the crystal, the crystal's sites move along the polarisation by In1 +1.14, In2 +0.83, Se1 −0.21, Se2 +0.03 and Se3 +0.17 Å, measured from the mean of the Se atoms. The largest shift in any direction is 1.66 Å, of In.", "Barrier to reversal: at most 311 meV per atom, at 47% of the way from the crystal to the reference. The points between the two are interpolated and not relaxed, so the hump may be far smaller or absent on a better path, and another route could be easier. Without the hump, the barrier would be the reference's own height.", "Ideal switching field: at most 148 MV/cm, from the path's steepest slope of the energy against the polarisation, with the whole crystal turning over at once. Real crystals switch at far lower fields, by moving the walls between domains, if they don't break down first.", "The path has a gap at every point that was calculated, and the reference's is 0.49 eV.", "The search found only far references, which take a large shear, or a shift of over 1.2 Å for some atom or 0.56 Å as a root mean square. A real crystal may well not switch by so long a route.", "A path with a barrier of over 300 meV per atom doesn't show that a field could reverse the crystal.", "The remaining notes are on the crystal's structure and ground state.", "The crystal lies 9 meV per atom above another structure of this formula, one built by analogy with a form of In₂S₃, in space group I4_1/amd.", "At its size, the gap in r²SCAN+rVV10 is typically 20 to 40% too narrow, by our tests, and can be under half the real one."]}, "run_times": {"this_property": ["The learned potential PET-OMat, screening of polarisation-switching paths (10 atoms, 6 paths): 24 s on 4 vCPUs (AMD EPYC).", "r²SCAN+rVV10 relaxation, 5 runs (10 atoms): from 6 s (150 k-points, 2 steps) to 34 s (168 k-points, 7 steps) on 16 vCPUs, summing to 94 s.", "r²SCAN+rVV10 single point (10 atoms, 384 k-points): 12 s on 16 vCPUs (AMD EPYC).", "r²SCAN+rVV10 single point with band energies (10 atoms, 80 k-points, bands at 110 k-points): 44 s on 16 vCPUs (Intel Xeon).", "r²SCAN+rVV10 single point with band energies (10 atoms, 80 k-points, bands at 5 k-points): 9 s on 4 vCPUs (AMD EPYC).", "r²SCAN+rVV10 single point with Berry-phase polarisation, 7 runs (10 atoms, 5×5×5 k-mesh): 6 to 19 s each on 16 vCPUs, summing to 93 s.", "r²SCAN+rVV10 single point with Berry-phase polarisation, 3 runs (10 atoms, 5×5×5 k-mesh): 18 s each on 4 vCPUs (AMD EPYC), summing to 54 s.", "Together these used 71 vCPU-minutes."]}}